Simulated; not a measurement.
{"formula": "Nb3Al", "space_group": "Pm-3n", "property": "orbital make-up of the electronic states", "method": {"name": "r²SCAN, with Löwdin's projections of the states", "program": "our DFT code", "known_error": "In our tests on 61 crystals, our DFT code and VASP agreed within 0.05 eV on a centre and 1 point on a share nine times in ten, but another choice of orbitals often changes a share by 10 to 60% of itself, and typically moves a centre by 0.1 eV, or by 0.3 for an early metal's d and 0.7 for a metal's p."}, "notes": ["Our DFT code projects the states on free atoms' orbitals, made orthogonal by Löwdin's method, and our own script averages over energy, so counts and shares are approximate.", "A shell's centre is the mean energy of the middle 80% of its filled states, over all its element's atoms, and its marks are the means around their 10% and 90% points. Its count includes its share of the bonds, so a formally empty shell has one too.", "Energies are from the Fermi level, and states are counted down to −17 eV. A shell may have gaps between its marks, so its centre is a mean and needn't be a level. Weight in a distant band can pull a mark far out, and the centre too.", "Densities of states are of both spins, and are converged to about 5%, except beside narrow peaks and in dips. Those at the Fermi level are averaged over about 0.1 eV, so beside a steep edge they take in its tail.", "The rest of the states lies in shells that aren't named, such as most elements' outer s, or in no orbital, as between the atoms. Most metals' empty p shells aren't projected on, so their neighbours' counts and shares take in part of that weight."], "values": {"filled_shells": {"Nb 4d": {"electrons_per_atom": 4.3, "centre_eV": -1.84, "lower_mark_eV": -3.9, "upper_mark_eV": -0.3}, "Al 3p": {"electrons_per_atom": 2.2, "centre_eV": -2.5, "lower_mark_eV": -4.1, "upper_mark_eV": -0.7}}, "states_at_the_fermi_level_per_eV_per_atom": 1.65, "mean_states_per_eV_per_atom_in_ranges_from_the_fermi_level": {"−1.5 to 0 eV": 0.96, "−0.3 to 0 eV": 1.08, "0 to 0.3 eV": 1.59, "0 to 1.5 eV": 0.61}, "shares_at_the_fermi_level_percent": {"Nb 4d": 83, "Al 3p": 7, "the rest": 10}, "states_at_the_fermi_level_per_eV_per_atom_of_its_element": {"Nb 4d": 1.82, "Al 3p": 0.49}}, "structure": {"cell": {"a": 5.184}, "sites": [["Nb", "6c", 0.25, 0, 0.5], ["Al", "2a", 0, 0, 0]], "relaxed_in": "r²SCAN", "starting_structure": "a calculated one from the Materials Project"}, "ground_state": {"method": "r²SCAN", "program": "our DFT code", "energy_above_hull_meV_per_atom": 37, "magnetic_order": "none"}, "notes_on_the_results": {"notes": ["Within 1.5 eV of the Fermi level the density of states, per eV and atom and averaged over about 0.1 eV, is highest (1.77) at +0.05 eV. It stays above half of that from −0.68 to +0.28 eV. Within 1.5 eV of the Fermi level it is lowest (0.24) at +0.55 eV."]}, "run_times": {"this_property": ["Our DFT code, r²SCAN single point with density of states (8 atoms, 7×7×7 k-mesh, 13×13×13 k-mesh for the density of states): 14 s on 4 vCPUs (AMD EPYC)."]}}